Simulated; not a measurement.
{"fragment": "SiH2Cl2", "formula": "SiH2Cl2", "covered_by": "iPr-amd*, 2 in the cell, or 1.3 a nm²", "abbreviations": {"iPr-amd": "N,N'-diisopropylacetamidinate, C8H17N2"}, "face": "NiSi(111)", "about": "Part of a network of reactions for the thermal atomic layer deposition of NiSi on itself. The slab was cut from the crystal at rev-vdW-DF2's lattice (a = 5.156, b = 3.364, c = 5.600 Å), and is 8.2 Å thick, with its lowest 57% of atoms held and Ni and Si outermost. In rev-vdW-DF2 it had the lowest surface energy, by only 1 to 3%, of 39 endings of 9 low-index faces that aren't polar, each in its smallest cell, at chemical potentials midway between those of the film's equilibria with its two neighbouring solids. In rev-vdW-DF2's tests of this slab with Cl, CO and an adatom, a finer k-mesh than the energies' moved an energy of adsorption by up to 0.01 eV (0.8%), a wider cell (where the site was the same) by 0.009 eV (0.7%), and more held layers by 0.03 eV (2.3%), where the percentages are of those energies' mean size.", "method": "Plane-wave PAW DFT in our DFT code. rev-vdW-DF2 made the structures and vibrations, from starts that learned potentials proposed, and r²SCAN+rVV10, optB88-vdW and RPBE are single points on those structures. optB88-vdW is close kin to rev-vdW-DF2, so their agreement shows little. RPBE has no dispersion, so it binds large fragments too weakly, to the slab and to each other. A star marks what is adsorbed. Energies are electronic, with no zero-point energy unless they say so. PET-MAD ran with D3 dispersion. The slab is Ni56Si64, with its lowest 68 atoms held, in a cell of 1.54 nm² by 27.5 Å, with a dipole correction. Its k-mesh is 2×2 shifted for structures and 3×3 shifted for energies, which are extrapolated from a Gaussian smearing of 0.2 eV. Each energy had a search for lower electronic states. rev-vdW-DF2's also tested for a magnet, and the other methods have spin only where it found one. In a bond or a structure the slab's atoms are marked (s) and the layer's (l), and z is from the slab's highest atom under the layer alone. Atoms count as bonded within 1.22 times the sum of their covalent radii plus 0.1 Å, and hollows of different stacking aren't told apart. Wavenumbers are with the slab held still, so by the reduced mass the stretch of a bond to one of its atoms is too low, by up to about half where that atom is much the lighter. The layer is held still too, so the stretch of a heavy atom's bond to one of its light atoms can be several times too low. The layer's copies are spectators, and whatever the equation names is added to them. Every structure has that same count, which stay whole on the slab but are arranged anew, and its energy is taken against the layer alone, as its own search arranged it, which needn't be the lowest way. What is added can squeeze the spectators into the rest of a small cell, which can cost more than on a wide face at this coverage. Only a metal atom that is added, bare or in a complex, may bond to spectators, and not if one of its ligands is their like. Any other bond to one counts as another species, and so as another step. Whether such a layer would form, or last at a process's temperature, isn't tested here.", "the_layer_alone_in_rev-vdW-DF2": {"copies_by_their_bonds": {"N to 1 Ni; N to 1 Si": 2}}, "known_errors": ["Against 9 binding energies of H, O and small molecules on Ru, Rh and Ir, derived from measurements, the mean absolute error was 0.33 eV (29% of the mean size) in rev-vdW-DF2, 0.49 (43%) in r²SCAN+rVV10, 0.33 (29%) in optB88-vdW and 0.29 (25%) in RPBE. In rev-vdW-DF2, all of them were too strong. RPBE's error is mostly that of NH₃ and two alkanes, which it binds too weakly or not at all. In rev-vdW-DF2, 7 differences between them of over 0.2 eV (0.61 on average) were 25% off, and 100% had the right sign. So rev-vdW-DF2 missed our pass mark (0.2 eV and 25%, with differences under 50% off and 85% right in sign). Trends between faces are barely tested. No measured case had a halogen, a precursor or a large ligand, or was on Mo or a compound.", "That check is of clean faces. Among spectators only two values were checked, water's binding among O on Ru and CO's barrier to burning among O on Rh (with 0.44 of a layer, against the measured 0.5), and the mean absolute error was 0.18 eV (20% of the mean size) in rev-vdW-DF2, 0.33 (37%) in r²SCAN+rVV10, 0.18 (21%) in optB88-vdW and 0.27 (30%) in RPBE. These are too few for a pass.", "A lower arrangement may exist. A fragment that is no step's reactant has seldom had such a start.", "Of 161 random states and tops on covered faces, a search twice as long from another seed found one lower by over 0.1 eV for 29 (18%), by 1.12 eV at most, and only a higher one for 25. It found one for 1 of the 2 that had none.", "In 14 random cases with no spin in the narrower cells, VASP's r²SCAN+rVV10 gave the saddles' heights over their two ends within 0.008 eV of this program's on average (1.0% of their mean size), and 0.04 eV at worst."], "search": "The learned potential PET-MAD relaxed 56 starts, and then 32 changes to the lowest. The starts brought the free molecule down onto the layer or into a hole in it, or took its poses from the clean face, so a lower form may lie behind a barrier. Another learned potential relaxed the lowest again. DFT relaxed 4 of the proposed structures.", "reaction": "SiH2Cl2(g) → SiH2Cl2*", "its_energy_eV": {"covered": {"rev-vdW-DF2": -0.53, "r²SCAN+rVV10": -0.55, "optB88-vdW": -0.68, "RPBE": 0.31, "range": "0.99 eV, 191% of their mean size (0.15 eV without RPBE)", "signs": "differ, but only by RPBE's"}, "clean": {"rev-vdW-DF2": -0.4, "r²SCAN+rVV10": -0.42, "optB88-vdW": -0.49, "RPBE": 0.21}}, "rise_from_the_clean_face_eV": {"rev-vdW-DF2": -0.13, "r²SCAN+rVV10": -0.13, "optB88-vdW": -0.19, "RPBE": 0.1, "range": "0.29 eV, 211% of their mean size (0.06 eV without RPBE)", "signs": "differ, but only by RPBE's"}, "in_rev-vdW-DF2": {"bonded": "it lies clear of the slab", "bonded_on_the_clean_face": "no bond to the slab", "bonds_to_the_slab_Å": "none, and the nearest contact is 2.95 Å", "own_bonds_Å": {"Cl1–Si2": 2.06, "Si2–H3": 1.48, "Si2–H4": 1.48, "Si2–Cl5": 2.08}, "bader_charge_e": -0.06, "bader_charges_e": {"Cl1": -0.76, "Si2": 2.72, "H3": -0.64, "H4": -0.64, "Cl5": -0.75}, "work_function_eV": {"the_layer_alone": 3.34, "with_it": 3.62}, "wavenumbers_cm-1": "31 36 41 48 54 109 180 481 535 577 678 806 878 2188 2216", "to_the_nearest_spectators_Å": ["Cl1–H(l) 2.86", "Si2–H(l) 2.90"], "structure_Å": "Cl1 0.00 0.00 3.45; Si2 0.27 2.04 3.39; H3 1.71 2.33 3.25; H4 -0.59 2.63 2.33; Cl5 -0.36 2.81 5.22; H(l) -1.67 -2.30 3.14; H(l) 1.23 4.76 3.69"}, "notes": ["Some of the clean face's values are from a cell of another width."], "run_times": ["a search for a fragment's layers with the learned potential PET-MAD (228 atoms): 4,192 s on 16 vCPUs (AMD EPYC).", "anneals by molecular dynamics, and relaxations with a learned potential, and not DFT (174 atoms): 88 s on one shared H100.", "relaxations with a learned potential, and not DFT, 2 runs (174 to 179 atoms): 2 to 3 s each on one shared H100.", "rev-vdW-DF2 relaxation of a slab in our DFT code, 8 runs (174 to 179 atoms): 318 to 653 s each on 16 vCPUs (AMD EPYC, Intel Xeon).", "rev-vdW-DF2 single point on a slab in our DFT code, with a search for lower electronic states, 3 runs (174 to 179 atoms): 90 to 1,473 s each on 16 vCPUs (AMD EPYC, Intel Xeon).", "a search for a fragment's poses with the learned potential PET-MAD (125 atoms): 690 s on 16 vCPUs (AMD EPYC).", "a search for a fragment's poses among spectators with the learned potential PET-MAD (179 atoms): 795 s on 16 vCPUs (AMD EPYC).", "r²SCAN+rVV10 single point on a slab in our DFT code, with a search for lower electronic states, 2 runs (174 to 179 atoms): 541 to 670 s each on 16 vCPUs (AMD EPYC).", "optB88-vdW single point on a slab in our DFT code, with a search for lower electronic states, 2 runs (174 to 179 atoms): 154 to 316 s each on 16 vCPUs (AMD EPYC, Intel Xeon).", "RPBE single point on a slab in our DFT code, with a search for lower electronic states, 2 runs (174 to 179 atoms): 91 to 115 s each on 16 vCPUs (AMD EPYC).", "rev-vdW-DF2 force constants of an adsorbate by finite differences in our DFT code (179 atoms): 1,080 s on 16 vCPUs (AMD EPYC)."]}